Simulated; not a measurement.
{"formula": "CoB", "space_group": "Pnma", "property": "relaxed structure and ground state", "method": {"name": "BEEF-vdW", "program": "VASP 6.6.1", "in_general": "The crystal is relaxed with density functional theory in VASP, a plane-wave PAW code, using BEEF-vdW, a nonlocal van der Waals functional that was trained on molecules, solids and surfaces, with spin. DFT starts from a learned potential's guess (PET-MAD or PET-OMat) where that lies near the starting structure, and from the starting structure too where the guess goes far. A few collinear magnetic orders are tried wherever a moment survives, and the relaxation keeps the starting symmetry unless such an order lowers it. All this is at 0 K, for perfectly ordered crystals, without zero-point energy, spin–orbit coupling or a Hubbard U. VASP gives the energies, forces and stresses, and our own optimiser moves the atoms and the cell, with the stress corrected for the finite cutoff."}, "values": {"volume_Å3_per_atom": 7.81, "density_g_per_cm3": 7.42, "formation_energy_eV_per_atom": -0.339, "band_gap_eV": 0.0, "magnetic_order": "none"}, "structure": {"cell": {"a": 5.191, "b": 3.059, "c": 3.932}, "sites": [["Co", "4c", 0.1769, 0.25, 0.1265], ["B", "4c", 0.0321, 0.25, 0.6231]], "relaxed_in": "BEEF-vdW", "starting_structure": "a measured one from the Crystallography Open Database", "before_relaxation": {"space_group": "Pnma", "cell": {"a": 5.243, "b": 3.037, "c": 3.948}, "sites": [["Co", "4c", 0.18, 0.25, 0.125], ["B", "4c", 0.037, 0.25, 0.64]]}}, "measured": ["Measured at an unlisted temperature: a = 5.243 Å, b = 3.037 Å and c = 3.948 Å (Wyckoff, Crystal Structures, volume 1, 1963; COD 9008945). The relaxed volume is 0.7% smaller. In the measured cell, the relaxed fractional coordinates put every atom within 0.08 Å of its measured place. One B atom's 2 nearest B in the measured crystal lie at a mean of 1.92 Å, and in the relaxed one the same atoms lie at a mean of 1.84 Å. Either the calculation or the measurement may be at fault, since published coordinates are often much less sure than the cell."], "notes_on_the_results": {"notes": ["Relaxed CoB: space group Pnma, 8 atoms in the primitive cell, 7.81 Å³ per atom, 7.42 g/cm³", "Neighbours: Co has 7 B (2 at 2.09, 3 at 2.12 and 2 at 2.15 Å) and 8 Co (2 at 2.59, 4 at 2.60 and 2 at 2.77 Å). B has 2 B at 1.84 Å (112° apart) and 7 Co (2 at 2.09, 3 at 2.12 and 2 at 2.15 Å).", "Formation energy: −0.339 eV per atom, from ferromagnetic hcp Co (space group P6_3/mmc) and α-rhombohedral B (space group R-3m).", "Magnetism: no moments. No lower state came from starting with parallel or opposed spins.", "Band gap (BEEF-vdW): none, as the valence and conduction bands overlap, by at least 0.13 eV. The density of states at the Fermi level, averaged over about 0.1 eV, is 0.16 per eV per atom."]}, "run_times": {"this_calculation": ["VASP, BEEF-vdW single point, 8 runs (8 atoms): from 43 s (336 k-points, light settings) to 1.8 min (336 k-points, spin-polarised, light settings) on 16 vCPUs, summing to 9.1 min.", "VASP, BEEF-vdW single point, 2 runs (16 atoms, 192 k-points, spin-polarised, light settings): 2.8 to 3.9 min each on 32 vCPUs (AMD EPYC).", "The learned potential PET-OMat, finite-difference Hessian to precondition DFT's relaxation (8 atoms): 12 s on 4 vCPUs (Intel Xeon).", "VASP, BEEF-vdW relaxation (8 atoms, 280 k-points, 4 steps): 2.5 min on 16 vCPUs (AMD EPYC).", "VASP, BEEF-vdW single point with band energies (8 atoms, 672 k-points, bands at 1,312 k-points): 5.1 min on 16 vCPUs (AMD EPYC).", "Together these used 8.0 vCPU-hours."]}}